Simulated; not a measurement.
{"formula": "InOBr", "space_group": "Pmmn", "property": "lattice thermal conductivity", "of": {"temperature_K": 300}, "method": {"name": "the phonons' Boltzmann equation with three-phonon, four-phonon and isotope scattering, and wave-like tunnelling between branches, on forces from r²SCAN+rVV10", "program": "The DFT code, phono3py 4.13 and FourPhonon 1.3, with our own scripts for the force constants", "known_error": "In our test of r²SCAN+rVV10 near 300 K on 14 crystals of layers or chains, and none of molecules, it was typically a factor of 1.4 from the measured value, and mostly too high."}, "notes": ["The crystal is taken as perfectly ordered, and any mixing of its elements on one kind of site, as in a solid solution, would usually lower the conductivity, and greatly if their masses differ widely.", "The conductivity is a mean over directions, for the perfect lattice as it is at 0 K, whether or not that survives to this temperature.", "The force constants were fitted to the forces in 156 randomly displaced supercells, with Born charges found by perturbation theory with r²SCAN.", "Across weak bonds the value is the least sure: in three layered crystals, other random supercells moved it by 11 to 24%, and the ratio of the best direction to the worst by up to 37%.", "The strongest bonds set the cubic forces' share, which says little of a loosely held atom.", "The carriers' medians are weighted by the heat that each mode carries, and that of the free path needn't be the product of the other two. These medians follow whichever modes still carry the heat, so more scattering can raise them.", "The carriers' speed along a direction is only its part that way, and the figures that name no direction are of the mean.", "Branches are counted from the lowest at each wavevector.", "The phonons' mesh has 2,023 wavevectors, and a listed mode's share of the heat is that of all its equivalent wavevectors together. The modes nearest Γ also stand for the longer waves that the mesh misses, so their shares, and those of the lowest frequencies, depend on the mesh. The four-phonon rates are sampled at random, so the lifetime and share of a mode that is scattered mostly that way can be far off.", "Tunnelling between branches is in the conductivity, and is left out of the shares of the heat and of the medians.", "The grains' walls are taken to scatter every phonon. The values by axis within one grain include tunnelling.", "Wavevectors q are in the reciprocal axes of the conventional cell.", "The remaining notes are on the crystal's structure and ground state.", "The gap in r²SCAN+rVV10 is typically 20 to 30% too narrow, by our tests."], "caution": "Some of these results are doubtful; see the notes after them.", "values": {"conductivity_W_per_m_K": 5.0, "conductivity_by_axis_W_per_m_K": {"a": 7.3, "b": 7.0, "c": 0.67}, "isotopically_pure_conductivity_W_per_m_K": 5.0, "conductivity_in_100_nm_grains_W_per_m_K": 3.5, "conductivity_by_axis_within_one_100_nm_grain_W_per_m_K": {"a": 5.2, "b": 5.0, "c": 0.41}, "frequency_below_which_heat_is_carried_in_100_nm_grains_cm-1": {"50%": 81, "90%": 348}, "percent_of_heat_by_the_lowest_three_branches_in_100_nm_grains": 42, "lattice_thermal_diffusivity_mm2_per_s": 2.9, "isochoric_heat_capacity_MJ_per_m3_K": 1.7, "heat_carriers": {"median_free_path_nm": 14, "median_speed_km_per_s": 2.2, "median_lifetime_ps": 7.8, "percent_of_heat_capacity_that_carries_half_the_heat": 3.6}, "heat_carriers_along_the_best_direction": {"median_speed_km_per_s": 2.1, "median_lifetime_ps": 7.6, "percent_of_heat_capacity_that_carries_half_the_heat": 2.2}, "heat_carriers_along_the_worst_direction": {"median_speed_km_per_s": 1.2, "median_lifetime_ps": 31, "percent_of_heat_capacity_that_carries_half_the_heat": 0.13}, "frequency_below_which_heat_is_carried_cm-1": {"50%": 54, "90%": 238}, "percent_of_heat_by_frequency_cm-1": {"0 to 50": 47, "50 to 100": 26, "100 to 150": 8, "150 to 200": 7, "200 to 250": 2, "250 to 300": 0, "300 to 350": 3, "350 to 400": 4, "over 400": 3}, "percent_of_heat_by_branch": {"1": 11, "2": 22, "3": 23, "4": 9, "5": 9, "6": 4, "7 to 18": 22}, "modes_that_carry_the_most_heat": [{"branch": 2, "at": "q = (0, 1/17, 0)", "equivalent_wavevectors": 2, "frequency_cm-1": 13, "speed_km_per_s": 2.7, "lifetime_ps": 570, "percent_of_heat": 4.7}, {"branch": 2, "at": "q = (1/17, 0, 0)", "equivalent_wavevectors": 2, "frequency_cm-1": 15, "speed_km_per_s": 2.6, "lifetime_ps": 430, "percent_of_heat": 3.7}, {"branch": 3, "at": "q = (1/17, 0, 0)", "equivalent_wavevectors": 2, "frequency_cm-1": 26, "speed_km_per_s": 4.8, "lifetime_ps": 98, "percent_of_heat": 2.9}, {"branch": 3, "at": "q = (1/17, 0, 1/7)", "equivalent_wavevectors": 4, "frequency_cm-1": 28, "speed_km_per_s": 4.3, "lifetime_ps": 54, "percent_of_heat": 2.2}, {"branch": 3, "at": "q = (1/17, 1/17, 0)", "equivalent_wavevectors": 4, "frequency_cm-1": 33, "speed_km_per_s": 3.9, "lifetime_ps": 49, "percent_of_heat": 1.6}, {"branch": 3, "at": "q = (1/17, 1/17, 1/7)", "equivalent_wavevectors": 8, "frequency_cm-1": 35, "speed_km_per_s": 3.7, "lifetime_ps": 30, "percent_of_heat": 1.6}, {"branch": 2, "at": "q = (1/17, 0, 1/7)", "equivalent_wavevectors": 4, "frequency_cm-1": 17, "speed_km_per_s": 2.4, "lifetime_ps": 100, "percent_of_heat": 1.3}, {"branch": 3, "at": "q = (0, 1/17, 0)", "equivalent_wavevectors": 2, "frequency_cm-1": 22, "speed_km_per_s": 4.2, "lifetime_ps": 62, "percent_of_heat": 1.2}], "heat_capacity_weighted_anharmonic_linewidth_percent_of_frequency": 2.7, "cubic_forces_at_classical_thermal_displacements_percent_of_harmonic": 17, "four_phonon_percent_of_heat_carrying_phonons_scattering": 22, "tunnelling_percent_of_conductivity": 2}, "structure": {"origin_choice": 2, "cell": {"a": 3.632, "b": 4.054, "c": 8.655}, "sites": [["In", "2a", 0.25, 0.25, 0.1145], ["O", "2b", 0.25, 0.75, 0.0379], ["Br", "2b", 0.25, 0.75, 0.66]], "relaxed_in": "r²SCAN+rVV10", "starting_structure": "a calculated one from the Materials Project"}, "ground_state": {"method": "r²SCAN+rVV10", "program": "dft", "energy_above_hull_meV_per_atom": 0, "magnetic_order": "none"}, "notes_on_the_results": {"notes": ["The conductivity would be 48% higher without four-phonon scattering, and 4% lower in the relaxation-time approximation. The rise without four-phonon scattering is more than those collisions' share suggests, partly since it rests on modes with little other scattering, which are sampled coarsely.", "Our own correction for the longest sound waves, which phono3py's mesh samples poorly, gives 9% of the conductivity.", "By the fitted force constants, the lowest optical mode at Γ is 50 cm⁻¹, moving the atoms mostly along b, with 100% of its kinetic energy on Br; and the lowest mode of the waves that double the cell, at q = (0, 0, 1/2), is 20 cm⁻¹, moving the atoms mostly along b, with 66% of its kinetic energy on In and 25% on Br. Under 40 cm⁻¹ the fit can be off by tens of cm⁻¹, and can hide a weak instability. A mode can be low because its atoms are heavy, so these shares needn't show which atom is held most loosely.", "A separate calculation of its harmonic spectrum, by frozen waves, found no imaginary mode at its own wavevectors."]}, "run_times": {"this_property": ["Drawing of randomly displaced supercells: 1 s on 4 vCPUs (AMD EPYC).", "r²SCAN+rVV10 single point, 158 runs: from 6 s (18 atoms, 8 k-points) to 22 s (30 atoms, 8 k-points) on 4 vCPUs (AMD EPYC), summing to 35 min.", "r²SCAN+rVV10 single point, 2 runs (30 atoms, 10 k-points): 9 to 12 s each on 16 vCPUs (AMD EPYC).", "r²SCAN DFPT permittivity and Born charges with their ground state (6 atoms, 120 k-points, further k-points of its own for the field's response): 23 s on 4 vCPUs (AMD EPYC).", "phono3py and FourPhonon, phonon Boltzmann transport with three-phonon scattering and randomly sampled four-phonon processes, after a fit of force constants to given forces (6 atoms, 2,023 three-phonon q-points): 5.0 min on 16 vCPUs (AMD EPYC).", "Together these used 3.8 vCPU-hours."]}}